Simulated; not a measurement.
{"formula": "Y3GaO6", "space_group": "Cmc2_1", "property": "vacancy", "of": {"defect": "Y vacancy", "site": ["Y", "8b", 0.1933, 0.3946, 0.0466], "charge": 0}, "method": {"name": "r²SCAN supercell, relaxed in a fixed cell", "program": "dft", "known_error": "In 25 pure metals the vacancy's energy was 0.3 eV from the measured one on average and up to 1.1 eV off, and five vacancies other than O's in compounds with a gap were 0.2 to 1.1 eV too low; no alloy or metallic compound was checked, and of magnetic compounds only two oxides, whose O vacancies were 0.3 and 0.9 eV too high."}, "notes": ["Those differ slightly, which adds to the error of any difference between the runs, and can by itself fail a check.", "It is in a supercell of 80 atoms that repeats every 10.4 Å.", "In the compound the chemical potential of Y is at most its element's, and wherever it is lower, the vacancy costs less by as much.", "Only the neutral defect was calculated, though in a crystal with a gap a charged one may cost less.", "An element's sites are numbered in the order in which the structure lists them.", "The remaining notes are on the crystal's structure and ground state.", "The gap in r²SCAN is typically 20 to 30% too narrow, by our tests."], "caution": "Some of these results are doubtful; see the notes after them.", "structure": {"cell": {"a": 8.845, "b": 11.095, "c": 5.403}, "sites": [["Y", "4a", 0, 0.1023, 0], ["Y", "8b", 0.1933, 0.3946, 0.0466], ["Ga", "4a", 0, 0.3068, 0.5785], ["O", "4a", 0, 0.2849, 0.2419], ["O", "4a", 0, 0.4601, 0.7219], ["O", "8b", 0.1575, 0.2361, 0.7564], ["O", "8b", 0.1604, 0.0166, 0.2742]], "relaxed_in": "r²SCAN", "starting_structure": "a calculated one from the Materials Project"}, "values": {"formation_energy_with_its_atom_put_in_its_element_eV": 13.34, "the_same_with_no_atom_moved_eV": 15.7, "element_as": "hcp Y (space group P6_3/mmc, ferromagnetic in r²SCAN, unlike the real metal; the moments lower that metal by about 40 meV per Y atom)", "change_of_net_moment_muB": 1.0}, "ground_state": {"method": "r²SCAN", "program": "dft", "energy_above_hull_meV_per_atom": 1, "magnetic_order": "none"}, "notes_on_the_results": {"notes": ["Of the sites that DFT relaxed, the cheapest is Y2.", "Relaxing moves the nearest atoms: 7 O by between 0.62 Å inwards and 0.25 Å outwards. That counts only the distance from the site, and the whole move is up to 1.09 Å. The distances that shorten by 0.4 Å or more, to under 3.6 Å, are 1 O–O from 2.73 to 1.33 Å, 1 O–Y from 4.57 to 3.51 Å, 1 Ga–O from 4.14 to 3.55 Å, 1 O–O from 3.91 to 3.28 Å and 1 O–O from 4.37 to 3.53 Å.", "The crystal's gap in r²SCAN is 4.42 eV, and the vacancy leaves 1.0 empty states in it, about 1.0 eV above the valence band. Its filled levels lie up to about 0.1 eV above the valence band.", "Many real oxides, nitrides and halides trap a hole on one or two anions beside a cation's vacancy, and a functional without exact exchange tends to spread it. So such a vacancy's empty levels may lie much deeper in the gap, and nothing here shows that it is a shallow acceptor.", "A learned potential (PET-OMat) gave DFT its first guess. It also pushed the atoms around this vacancy to look for other minima, and the lowest that it reached in that way led DFT to the form that counts. Such a search can miss a still lower one. Four further starting structures for DFT, on one of the sites, had a new bond between two of the vacancy's anions. Those gave no clearly lower form. Also relaxed: Y2 from a starting structure with bonded anions, 0.60 eV higher (its largest move is O's 1.44 Å and its shortest new contact is O–O at 1.35 Å); Y2 from its first guess, 1.21 eV higher (its largest move is O's 0.24 Å); Y2 from a starting structure with bonded anions, 1.57 eV higher (its largest move is O's 1.39 Å and its shortest new contact is O–O at 1.51 Å); Y2 from a starting structure with bonded anions, 1.97 eV higher. A further site was relaxed only with that potential, which can't rule out Y1."]}, "run_times": {"this_property": ["The learned potential PET-OMat, relaxations of a supercell with a vacancy (79 atoms, 2 defect positions): 81 s on 16 vCPUs (AMD EPYC).", "r²SCAN relaxation in a fixed cell, 13 runs (8 k-points): from 43 s (80 atoms, 5 steps) to 2.9 min (79 atoms, spin-polarised, 13 steps) on 16 vCPUs (AMD EPYC), summing to 22 min.", "r²SCAN single point, 14 runs (79 atoms, spin-polarised): from 43 s (8 k-points) to 1.8 min (16 k-points) on 16 vCPUs (AMD EPYC), summing to 14 min.", "r²SCAN single point, 2 runs (20 atoms): 13 s (32 k-points) and 15 s (64 k-points) on 4 vCPUs (AMD EPYC).", "r²SCAN single point (79 atoms, 8 k-points, spin-polarised): 4.0 min on 16 vCPUs (AMD EPYC).", "Together these used 11 vCPU-hours.", "Its runs, timed or not, include those on the perfect crystal, but not any shared ones behind its element's energy."]}}